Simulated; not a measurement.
{"formula": "Pd4Cu3Zn", "space_group": "I4/mmm", "property": "relaxed structure and formation energy", "method": {"name": "r²SCAN", "program": "dft", "known_error": "On alloys and other crystals with few anions or none in our tests, it missed measured formation enthalpies by 0.05 eV per atom and volumes by 1.5% on average. Its competing phases and elements may have used any of our builds. Put on one zero, their energies agreed within 0.13 meV per atom in nine of ten, but about one magnetic run in fifty ended in another state."}, "notes": ["A learned potential took the relaxation's first steps, and DFT finished it. No distortion of lower symmetry was looked for, except any that an order of spins or orbitals brings, so the crystal may be unstable against one.", "The hull is built from a list of measured and predicted phases of these elements, in the same method. Most of those were relaxed by a learned potential and then loosely by DFT, which in a few left the potential's cell as it was.", "In our tests the cohesive energies of 22 transition metals missed by 0.4 eV per atom on average, and a compound carries its elements' errors in proportion.", "The states at the Fermi level are averaged over about 0.1 eV.", "A label such as Cu1 counts that element's sites, in the structure's order.", "The formation energy is relative to fcc Pd (ferromagnetic in r²SCAN, unlike the real metal; the moments lower that metal by about 10 meV per Pd atom), fcc Cu and hcp Zn.", "Our list of phases has no other structure of this formula, so none was compared."], "structure": {"cell": {"a": 4.228, "c": 11.958}, "sites": [["Pd", "8g", 0, 0.5, 0.1251], ["Cu", "2a", 0, 0, 0], ["Cu", "4e", 0, 0, 0.2486], ["Zn", "2b", 0, 0, 0.5]], "relaxed_in": "r²SCAN", "before_relaxation": {"source": "a calculated one from the Alexandria database", "space_group": "I4/mmm", "cell": {"a": 4.292, "c": 12.085}, "sites": [["Pd", "8g", 0, 0.5, 0.1251], ["Cu", "2a", 0, 0, 0], ["Cu", "4e", 0, 0, 0.2486], ["Zn", "2b", 0, 0, 0.5]]}}, "values": {"formation_energy_eV_per_atom": -0.286, "energy_above_hull_meV_per_atom": 0, "cohesive_energy_eV_per_atom": 3.98, "band_gap_eV": 0.0, "states_at_fermi_level_per_eV_per_atom": 0.23, "unenhanced_sommerfeld_coefficient_mJ_per_K2_per_mol_of_atoms": 0.54, "density_g_per_cm3": 10.59, "volume_Å3_per_atom": 13.36, "magnetic_order": "none", "dimensions_of_bonding": 3, "is_polar": false, "nearest_neighbours_Å": {"Pd–Cu": 2.58, "Pd–Zn": 2.59}, "neighbours": {"Pd": "6 Cu (2 at 2.58, 2 at 2.59 and 2 at 2.60 Å), 2 Zn at 2.59 Å and 6 Pd at 2.99 Å", "Cu1": "8 Pd at 2.59 Å, 2 Cu at 2.97 Å and 4 Zn at 2.99 Å", "Cu2": "8 Pd (4 at 2.58 and 4 at 2.60 Å), 5 Cu (1 at 2.97 and 4 at 2.99 Å) and 1 Zn at 3.01 Å", "Zn": "8 Pd at 2.59 Å and 6 Cu (4 at 2.99 and 2 at 3.01 Å)"}, "lowest_mixture_of_other_formulas": [{"formula": "Pd3Cu2Zn", "space_group": "P-3m1", "share_of_atoms": 0.5, "formation_energy_eV_per_atom": -0.336, "structure_is_by_analogy": true}, {"formula": "Pd6Cu5Zn", "space_group": "Cmmm", "share_of_atoms": 0.5, "formation_energy_eV_per_atom": -0.237, "structure_is_from": "OQMD"}], "energy_above_that_mixture_meV_per_atom": 0}, "measured": ["Measured on Pd4Cu3Zn (bortnikovite, tetragonal, P4/mmm): density 11.16 g/cm³ (calculated from X-ray cell, natural mineral)."], "notes_on_the_results": {"notes": ["The relaxed crystal is itself among the listed phases, one from Alexandria.", "No lower state came from starting with parallel spins."]}, "run_times": {"relaxation_and_ground_state": ["The learned potential PET-MAD, first guess at the structure, which DFT may not use (8 atoms): 12 s on 4 vCPUs (AMD EPYC).", "r²SCAN single point, 5 runs (8 atoms): from 7 s (288 k-points, light settings) to 15 s (864 k-points) on 4 vCPUs (AMD EPYC), summing to 54 s.", "r²SCAN relaxation (8 atoms, 400 k-points, 4 steps): 18 s on 4 vCPUs (AMD EPYC).", "r²SCAN single point with band energies (8 atoms, 400 k-points, bands at 184 k-points): 25 s on 4 vCPUs (AMD EPYC).", "Together these used 7.3 vCPU-minutes."]}}